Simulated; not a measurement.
{"formula": "CuP2", "space_group": "C2/c", "property": "band gap", "method": {"name": "HSE06, without phonons or spin–orbit coupling", "program": "dft", "known_error": "In our tests HSE06 closed several narrow gaps, of up to 0.3 eV, and an optical one of 0.75 eV. A zero can also be false where the real crystal has a lower symmetry."}, "structure": {"cell": {"a": 6.366, "b": 5.889, "c": 5.931, "beta": 120.76}, "sites": [["Cu", "4c", 0.25, 0.25, 0], ["P", "8f", 0.2007, 0.12, 0.3432]], "relaxed_in": "r²SCAN", "starting_structure": "a calculated one from the Alexandria database"}, "values": {"band_gap_eV": 0.0}, "measured": ["Measured on CuP2 (P21/c): band gap 1.51 eV (optical absorption edge at room temperature).", "Measured on CuP2 (P21/c): band gap 1.55 eV (optical absorption edge at room temperature)."], "ground_state": {"method": "r²SCAN", "program": "dft", "energy_above_hull_meV_per_atom": 104, "band_gap_eV": 0.0, "magnetic_order": "none"}, "notes_on_the_results": {"notes": ["The remaining notes are on the crystal's structure and ground state.", "The crystal lies 104 meV per atom above another structure of this formula, a measured one (COD 1541349) in space group P2_1/c."]}, "run_times": {"this_property": ["HSE06 single point with band energies (6 atoms, 180 k-points, bands at 11 k-points): 30 s on 16 vCPUs (Intel Xeon)."]}}